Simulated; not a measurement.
{"formula": "Ca2Ta2O7", "space_group": "Fd-3m", "property": "core-level shift in X-ray photoemission", "of": {"line": "Ca 2p", "reference": "calcium, in space group 225"}, "method": {"name": "r²SCAN without spin–orbit coupling, with a core electron taken out of one atom in a supercell of 88 atoms, and the valence electrons relaxed (ΔSCF). Our own script subtracts the reference crystal's result", "program": "VASP 6.6.1, with our DFT code and pydefect 0.10.1 for a charged supercell's images", "known_error": "In our tests on 16 lines of oxides with a gap, 11 shifts were 0.4 to 1.5 eV above the measured ones, by 1.1 on average, and the others, which were Ti's and those of the narrow-gap Bi₂O₂Se, were up to 0.8 below them."}, "notes": ["The hole leaves the supercell charged. The screening part includes a correction of +0.44 eV for its periodic images, with the electrons' permittivity of 4.5 that our DFT code gives in r²SCAN.", "Counted from the valence band's top, as the known error's measurements of such crystals are too, a shift tells as much of that top as of the atom's charge. Counted from the Fermi level, as most spectra are, the line would lie higher by up to that top's real distance from the conduction band. The top is r²SCAN's, whose error differs between kinds of state, so a small shift between two crystals with unlike tops may be the functional's.", "A positive shift is a higher binding energy than the reference's. The initial-state part is from the level's depth in the ground state, and the screening part is positive where the hole is screened less well than in the reference. Satellites, vibrations and surfaces are left out.", "The level's depth is from the crystal's own cell, and the screening part from two runs of the supercell with the same settings, with the hole and without. There the hole's atom is a species of its own, and the others may have softer PAW files.", "The reference was calculated at its measured structure.", "The remaining notes are on the crystal's structure and ground state.", "A real form can lie above another if it is made at high pressure or temperature. DFT can also misrank two forms, as r²SCAN puts rutile above anatase, and hcp Co above bcc.", "The gap in r²SCAN is typically 20 to 30% too narrow, by our tests."], "structure": {"origin_choice": 2, "cell": {"a": 10.432}, "sites": [["Ca", "16c", 0, 0, 0], ["Ta", "16d", 0.5, 0.5, 0.5], ["O", "8a", 0.125, 0.125, 0.125], ["O", "48f", 0.4326, 0.125, 0.125]], "relaxed_in": "r²SCAN", "starting_structure": "a measured one from the Crystallography Open Database"}, "values": {"binding_energy_from_the_valence_band_top_eV": 344.59, "binding_energy_shift_eV": -1.61, "initial_state_part_eV": -4.14, "screening_part_eV": 2.53, "counted_from": "the valence band's top", "reference_counted_from": "the Fermi level"}, "ground_state": {"method": "r²SCAN", "program": "our DFT code", "energy_above_hull_meV_per_atom": 15, "magnetic_order": "none"}, "notes_on_the_results": {"notes": ["The remaining notes are on the crystal's structure and ground state.", "The crystal lies 15 meV per atom above another structure of this formula, one built by analogy with a form of Ca₂Nb₂O₇, in space group P2_1."]}, "run_times": {"this_property": ["Our DFT code, r²SCAN DFPT permittivity and Born charges with their ground state (22 atoms, 4×4×4 k-mesh, 4×4×4 k-mesh for the density and further k-points of its own for the field's response): 18 s on 16 vCPUs (AMD EPYC).", "pydefect, image-charge correction: 2 s on 4 vCPUs (AMD EPYC).", "Its runs, timed or not, include those on its reference."]}}